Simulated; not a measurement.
{"formula": "BaY2TiN4", "space_group": "Cmcm", "property": "elastic stiffness", "method": {"name": "r²SCAN, from the stresses under strains of about 1% with the atoms relaxed, at 0 K", "program": "dft", "known_error": "In our tests of r²SCAN on semiconductors and insulators without moments, the bulk modulus was typically 6% from the measured one (167 crystals), and the shear modulus 4%, mostly too high (57)."}, "notes": ["The constants are the independent ones, in Voigt's notation, with x along a and y in the plane of a and b.", "The first three moduli are a polycrystal's, as Hill's means of Reuss's and Voigt's bounds, and they give the sound speeds and the Debye temperature. The hydrostatic bulk modulus is a single crystal's, in the limit of zero pressure. The minimum conductivity is Cahill's estimate of what vibrations alone would carry in the same solid fully disordered, at high temperature, and isn't the crystal's.", "An elastically stable crystal can still have unstable vibrations.", "The remaining notes are on the crystal's structure and ground state.", "The gap in r²SCAN is typically 20 to 30% too narrow, by our tests."], "values": {"bulk_modulus_GPa": 131, "shear_modulus_GPa": 72.0, "young_modulus_GPa": 183, "poisson_ratio": 0.27, "elastically_stable": true, "elastic_constants_GPa": {"C11": 244, "C12": 71.8, "C13": 81.9, "C22": 254, "C23": 64.9, "C33": 246, "C44": 48.1, "C55": 90.0, "C66": 58.7}, "density_g_per_cm3": 5.45, "hydrostatic_bulk_modulus_GPa": 131, "bulk_modulus_bounds_GPa": [131, 131], "shear_modulus_bounds_GPa": [69.6, 74.5], "universal_anisotropy_index": 0.35, "bulk_over_shear_modulus": 1.82, "young_moduli_along_x_y_z_GPa": [207, 225, 212], "linear_compressibilities_along_x_y_z_per_TPa": [2.48, 2.58, 2.55], "longitudinal_sound_speed_km_per_s": 6.46, "transverse_sound_speed_km_per_s": 3.63, "mean_sound_speed_km_per_s": 4.04, "debye_temperature_K": 478, "minimum_lattice_thermal_conductivity_W_per_m_K": 1.2}, "structure": {"cell": {"a": 3.503, "b": 12.25, "c": 11.894}, "sites": [["Ba", "4c", 0, 0.0981, 0.25], ["Y", "8f", 0, 0.3701, 0.0388], ["Ti", "4c", 0, 0.8291, 0.25], ["N", "4a", 0, 0, 0], ["N", "4c", 0, 0.4063, 0.25], ["N", "8f", 0, 0.2551, 0.6187]], "relaxed_in": "r²SCAN", "starting_structure": "a calculated one from the Alexandria database"}, "ground_state": {"method": "r²SCAN", "program": "dft", "energy_above_hull_meV_per_atom": 58, "magnetic_order": "none"}, "run_times": {"this_property": ["r²SCAN relaxation in a fixed cell for the elastic constants, 7 runs (16 atoms, 80 k-points): from 12 s (3 steps) to 28 s (4 steps) on 16 vCPUs, summing to 2.0 min."]}}